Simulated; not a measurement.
{"formula": "MnMoF6", "space_group": "P-1", "property": "magnetic ground state among collinear orders", "method": {"name": "r²SCAN+U (U = 1.7 eV on Mn and 2.7 eV on Mo)", "program": "dft", "known_error": "On oxides and halides with a U in our tests, it told rightly whether a magnet has a net moment or is an antiferromagnet in 158 of 184, missed measured ordered moments by 0.3 μB on average, and gave an order to 10 of 11 that really have none. Its competing phases and elements may have used one too. Put on one zero, their energies agreed within 0.13 meV per atom in nine of ten, but about one magnetic run in fifty ended in another state."}, "notes": ["The moments are spins alone, and a site's is that within a sphere whose radius is about 0.4 of its atom's shortest bond. That holds only a third to three quarters of a 4d or 5d ion's spin.", "A label such as F1 counts that element's sites, in the structure's order.", "The gap in r²SCAN+U may be too narrow, but a U on Mo or W can also open a gap in a crystal that is really a metal.", "With a U, an order of the d orbitals can distort a crystal far more than it really does."], "caution": "Some of these results are doubtful; see the notes after them.", "values": {"magnetic_order": "antiferromagnetic", "kind_of_order_is_decided_in_this_method": true, "net_moment_μB_per_formula_unit": 0.0, "site_moments_μB": {"Mn": [4.21, -4.21], "Mo": [1.1, -1.1], "F1": [0.03, -0.03]}, "list_of_orders": [{"order": "the ground state's order (spins opposed in all of the Mn–Mo pairs at 3.84 Å, half at 3.87 Å, none of the Mn–Mn pairs at 5.19 Å and all at 5.23 Å)", "energy_meV_per_magnetic_atom": -11.7}, {"order": "spins opposed in all of the Mn–Mo pairs at 3.84 Å, none at 3.87 Å, all of the Mn–Mn pairs at 5.19 Å and all at 5.23 Å", "energy_meV_per_magnetic_atom": -9.6}, {"order": "Mn opposed to Mo (spins opposed in all of the Mn–Mo pairs at 3.84 Å, all at 3.87 Å, none of the Mn–Mn pairs at 5.19 Å and none at 5.23 Å)", "energy_meV_per_magnetic_atom": -8.6}, {"order": "parallel spins", "energy_meV_per_magnetic_atom": 0}]}, "structure": {"cell": {"a": 5.189, "b": 5.231, "c": 5.658, "alpha": 62.96, "beta": 62.72, "gamma": 60.74}, "sites": [["Mn", "1a", 0, 0, 0], ["Mo", "1h", 0.5, 0.5, 0.5], ["F", "2i", 0.1377, 0.7321, 0.7412], ["F", "2i", 0.2565, 0.614, 0.2659], ["F", "2i", 0.3822, 0.1266, 0.7461]], "relaxed_in": "r²SCAN+U (U = 1.7 eV on Mn and 2.7 eV on Mo)", "starting_structure": "a calculated one from the Open Quantum Materials Database"}, "ground_state": {"method": "r²SCAN+U", "program": "dft", "energy_above_hull_meV_per_atom": 0}, "notes_on_the_results": {"notes": ["By their coarse meshes of k-points, the list's energies can be several meV off.", "The crystal's relaxation began in space group Fm-3m with 8 atoms in the primitive cell, and didn't keep that symmetry.", "Spins are opposed in all of the Mn–Mo pairs at 3.84 Å and in half at 3.87 Å. The spins form alternating (0 1 −1) layers, 2.8 Å apart. In the usual cubic axes of the undistorted crystal, they are (110) layers. The pairs that F bridges at over 140° are Mn–F–Mo at 3.84 Å (141°), all opposed; and Mn–F–Mo at 3.87 Å (143°), half opposed.", "This is the lowest state found from 25 collinear starts. The list's distances and energies, per Mn or Mo atom, are from rougher runs with fewer k-points, on one structure close to the final one. With the two compared states relaxed and with the full k-points, this state lies 11.3 meV per Mn or Mo atom below parallel spins. The list leaves out further states, from −6.5 up.", "Parallel spins gain 15.7 meV per Mn or Mo atom by a distortion that changes the crystal's symmetry, to which an opposed order led, and the comparison allows for that.", "The electrons with a U may settle in several states, and this is the lowest that a search found in this cell. The orbitals with a U have less symmetry than the starting structure, and the atoms were free to follow. A run that starts from free atoms' orbitals, with high parallel spins, ends instead in a metal. That lies 71 meV per atom above the lowest state that a search of the orbitals finds, with both on a starting guess that a learned potential had relaxed and DFT hadn't."]}}